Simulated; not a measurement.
{"formula": "FrHBr2", "space_group": "C2/c", "property": "relaxed structure and formation energy", "method": {"name": "r²SCAN+rVV10", "program": "dft", "known_error": "On compounds with a large volume per atom in our tests, it missed measured formation enthalpies by 0.06 eV per atom and volumes by 1.7% on average."}, "notes": ["A learned potential took the relaxation's first steps, and DFT finished it. No distortion of lower symmetry was looked for, except any that an order of spins or orbitals brings, so the crystal may be unstable against one.", "The values with spin–orbit coupling rest on a further run, with no atom moved. All the others leave it out.", "The hull is built from a list of measured and predicted phases of these elements, in the same method. Most of those were relaxed by a learned potential and then loosely by DFT, which in a few left the potential's cell as it was.", "The formation energy leaves out zero-point energy, which matters with so much hydrogen.", "Our list of phases has no other structure of this formula, so none was compared.", "Nearly all the compounds of Fr from which the hull is built are copies of like elements' compounds, so a missing competing phase is likelier than usual.", "Francium has no stable isotope, so this crystal is radioactive.", "The gap of a halide in r²SCAN+rVV10 is typically 25 to 35% too narrow, by our tests."], "structure": {"cell": {"a": 11.78, "b": 5.929, "c": 10.434, "beta": 120.33}, "sites": [["Fr", "4c", 0.25, 0.25, 0], ["H", "4a", 0, 0, 0], ["Br", "8f", 0.1033, 0.2192, 0.5922]], "relaxed_in": "r²SCAN+rVV10", "before_relaxation": {"source": "a guess, made by putting other elements into another crystal's structure, with its cell estimated from like compounds, by learned potentials and a fit to DFT's volumes", "space_group": "C2/c", "cell": {"a": 11.836, "b": 6.014, "c": 10.444, "beta": 118.52}, "sites": [["Fr", "4c", 0.25, 0.25, 0], ["H", "4a", 0, 0, 0], ["Br", "8f", 0.1026, 0.2133, 0.597]]}}, "values": {"formation_energy_eV_per_atom": -1.113, "energy_above_hull_meV_per_atom": 16, "band_gap_eV": 4.82, "gap_is_direct": false, "least_direct_gap_eV": 4.96, "density_g_per_cm3": 4.05, "volume_Å3_per_atom": 39.31, "magnetic_order": "none", "formation_energy_with_spin_orbit_eV_per_atom": -1.11, "band_gap_with_spin_orbit_eV": 4.76, "least_direct_gap_with_spin_orbit_eV": 4.81, "dimensions_of_bonding": 3, "is_polar": false, "nearest_neighbours_Å": {"H–Br": 1.71, "Fr–Br": 3.65}, "neighbours": {"Fr": "8 Br at 3.65 to 3.94 Å [distorted FrBr₈ cube]", "H": "2 Br at 1.71 Å (180° apart)", "Br": "1 H at 1.71 Å and 4 Fr at 3.65 to 3.94 Å"}, "lowest_mixture_of_other_formulas": [{"formula": "FrBr", "space_group": "Pm-3m", "share_of_atoms": 0.5, "formation_energy_eV_per_atom": -1.992, "structure_is_by_analogy": true}, {"formula": "HBr", "space_group": "Cmc2_1", "share_of_atoms": 0.5, "formation_energy_eV_per_atom": -0.264, "structure_is_from": "the Materials Project"}], "energy_above_that_mixture_meV_per_atom": 16}, "notes_on_the_results": {"notes": ["The formation energy is relative to bcc Fr (a calculated form, as the solid has never been made), H₂ molecules and solid Br₂.", "The relaxed crystal is itself among the listed phases, one built by analogy with a form of CsHBr₂.", "No moments survive from a start with parallel spins.", "The band gap is indirect, from the zone-boundary point k = (0.5, 0.5, −0.5) to Γ. The least direct gap lies at Γ. Here k is in the reciprocal axes of the conventional cell."]}, "run_times": {"relaxation_and_ground_state": ["The learned potential PET-MAD, first guess at the structure, which DFT may not use (8 atoms): 14 s on 4 vCPUs (AMD EPYC).", "r²SCAN+rVV10 single point, 2 runs (8 atoms): 11 s (24 k-points) and 33 s (30 k-points, spin-polarised) on 4 vCPUs (AMD EPYC).", "r²SCAN+rVV10 relaxation (8 atoms, 30 k-points, 16 steps): 5.4 min on 4 vCPUs (Intel Xeon).", "r²SCAN+rVV10 relaxation (8 atoms, 144 k-points, 2 steps): 21 s on 16 vCPUs (Intel Xeon).", "r²SCAN+rVV10 single point with band energies (8 atoms, 30 k-points, bands at 77 k-points): 16 s on 16 vCPUs (Intel Xeon).", "r²SCAN+rVV10 single point with band energies (8 atoms, 30 k-points, bands at 12 k-points): 14 s on 4 vCPUs (AMD EPYC).", "r²SCAN+rVV10+SOC single point with band energies (8 atoms, 24 k-points, bands at 12 k-points): 25 s on 16 vCPUs (Intel Xeon).", "Together these used 43 vCPU-minutes."]}}